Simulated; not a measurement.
{"formula": "Ca2Ga3Ge", "space_group": "Cm", "property": "optical response and colour of a metal", "method": {"name": "r²SCAN", "program": "dft", "known_error": "In our tests on 21 metals, its reflectance near 633 nm missed the measured one by 4 percentage points in the median, but by 19 to 28 in copper, TiN and AuAl₂, and in an earlier test by 38 in VN."}, "notes": ["The spectrum is that of independent particles, without local fields or spin–orbit coupling. The free electrons' damping isn't calculated, but taken as 0.1 eV. The transitions between bands are smeared by 0.1 eV, and their lifetimes, which would smooth peaks and dips, are left out.", "A reflectance is a flat surface's at normal incidence, and the colour is that of its mirror reflection in daylight. They and ε are means over polarisations. The film is free-standing and has that mean ε, and the sunlight is AM1.5G. The sphere is far smaller than the wavelength, and a value for a range is a mean over photon energy. The dip is the lowest clear local minimum from 390 to 750 nm, and its place is only rough.", "The lowest plasmon is taken as the first energy at which ε₁ rises through zero with an ε₂ under 2, or under 5 if that zero is sharp. The strongest peak of energy loss can lie far higher. Over 8 eV ε₁ often grazes zero, so the plasmon can be many eV wide, and another zero could have counted. Its energy hasn't been tested against measurement."], "structure": {"cell": {"a": 10.724, "b": 4.333, "c": 7.11, "beta": 129.65}, "sites": [["Ca", "2a", 0, 0, 0], ["Ca", "2a", 0.1207, 0, 0.6257], ["Ga", "2a", 0.3924, 0, 0.5906], ["Ga", "2a", 0.4053, 0, 0.2321], ["Ga", "2a", 0.7225, 0, 0.3999], ["Ge", "2a", 0.7197, 0, 0.02]], "relaxed_in": "r²SCAN", "starting_structure": "a calculated one from the Alexandria database"}, "values": {"unscreened_plasma_energy_of_free_electrons_eV": 3.62, "least_unscreened_plasma_energy_over_polarisations_eV": 3.05, "polarisation_of_plasmon_and_onset": "in the direction in which the crystal conducts best", "lowest_plasmon_eV": 13.51, "interband_onset_eV": null, "reflectance_percent": {"450 nm": 60, "550 nm": 51, "633 nm": 51, "650 nm": 52}, "permittivity_at_633_nm": {"ε1": 2.5, "ε2": 19}, "dip_in_reflectance": {"wavelength_nm": 580, "reflectance_percent": 49}, "interband_ε2": {"0.5 eV": 38, "0.75 eV": 34, "1 eV": 29, "1.25 eV": 28, "1.5 eV": 25, "2 eV": 19, "3 eV": 18, "5 eV": 5.0}, "colour_CIELAB": {"L*": 78, "a*": -1, "b*": -7, "C*": 7}, "sunlight_absorbed_by_an_opaque_piece_percent": 43, "daylight_through_a_10_nm_film_percent": 20, "width_of_hyperbolic_range_eV": 0.0, "absorption_of_a_small_sphere_in_water_um2_per_um3": {"400 to 700 nm": 11, "700 to 1350 nm": 4.9}, "mean_interband_ε2_from_800_to_2500_nm": 30}, "ground_state": {"method": "r²SCAN", "program": "dft", "energy_above_hull_meV_per_atom": 76, "magnetic_order": "none"}, "notes_on_the_results": {"notes": ["The free electrons' plasma energy is 3.62 eV (4.1 nearly perpendicular to the bc plane, 3.6 along b and 3.1 at 4° from c). The plasmon is given for light polarised in the direction in which the crystal conducts best. That polarisation's ε₁ first rises through zero at 0.63 eV, but with an ε₂ of 43 that is too damped to count as a plasmon. The lowest zero that is sharp, or has little loss, is the plasmon at 13.51 eV.", "Up to 8 eV, the mean ε₂ of the transitions between bands has a local peak of 29 at 2.5 eV. For light polarised in the direction in which the crystal conducts best, the ε₂ of the transitions between bands is already over 1 at 0.3 eV, the lowest energy that is looked at, so no onset is given. A clear window, in which it stays under 1 just above the plasmon, is looked for only where the plasmon lies under 5 eV.", "At 633 nm, by axis, ε is −4.7 + 25i perpendicular to the bc plane, 4.6 + 18i along b and 7.7 + 14i along c. Depending on the polarisation, the reflectance runs from 43 to 61%, a contrast of 18 points.", "The absorption of a small sphere of it in water has no strong, clear peak between 0.5 and 5 eV, but rises to 100 μm² per μm³ by 5 eV. The sphere's plasmon needs ε₁ near −3.5 and a small ε₂.", "From 1.57 eV to 2.23 eV, ε₁ is negative for one polarisation and positive for another, and that is the widest of several such stretches. But to count as hyperbolic it has to be larger in size than ε₂ in both, and no such range is 0.05 eV wide. Within that stretch it comes nearest at 1.84 eV, where ε is −6.8 + 29i nearly perpendicular to the bc plane and 5.0 + 17i at 4° from c.", "The remaining notes are on the crystal's structure and ground state.", "Another structure of this formula, one from Alexandria in space group Pmm2, lies 73 meV per atom below the crystal."]}, "run_times": {"this_property": ["r²SCAN single point with independent-particle optics (6 atoms, 450 k-points, 85 bands, k·p interpolation between the k-points): 2.1 min on 4 vCPUs (Intel Xeon)."]}}